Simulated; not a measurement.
{"formula": "Na2BaPtH8", "space_group": "P-3m1", "property": "band gap", "method": {"name": "HSE06, without phonons or spin–orbit coupling, but for the values that name the coupling", "program": "dft", "known_error": "In our tests on nine compounds of Pd, Pt or Ir without moments, none an oxide, fluoride or chloride, HSE06 missed the measured gap by 0.3 eV on average, either way."}, "notes": ["The change that spin–orbit coupling makes to the gap is from HSE06 made self-consistent with it."], "structure": {"cell": {"a": 4.943, "c": 7.419}, "sites": [["Na", "2d", "1/3", "2/3", 0.3612], ["Ba", "1a", 0, 0, 0], ["Pt", "1b", 0, 0, 0.5], ["H", "2d", "1/3", "2/3", 0.0689], ["H", "6i", 0.1545, 0.8455, 0.6297]], "relaxed_in": "r²SCAN", "starting_structure": "a calculated one from the Alexandria database"}, "values": {"band_gap_eV": 2.14, "gap_type": "indirect", "valence_top_at": "Γ", "conduction_bottom_at": "M", "least_direct_gap_eV": 3.22, "least_direct_gap_at": "M", "band_gap_with_spin_orbit_eV": 2.17, "least_direct_gap_with_spin_orbit_eV": 3.25}, "ground_state": {"method": "r²SCAN", "program": "dft", "energy_above_hull_meV_per_atom": 33, "band_gap_eV": 1.53, "band_gap_with_spin_orbit_eV": 1.55, "magnetic_order": "none"}, "run_times": {"this_property": ["HSE06 single point with band energies (12 atoms, 75 k-points, bands at 2 k-points): 15 s on 16 vCPUs (Intel Xeon).", "HSE06 single point (12 atoms, 36 k-points): 3 s on 16 vCPUs (AMD EPYC).", "HSE06+SOC single point (12 atoms, 36 k-points): 12 s on 16 vCPUs (AMD EPYC).", "Together these used 8.0 vCPU-minutes."]}}